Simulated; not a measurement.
{"formula": "MgPtGa", "space_group": "P6_3/mmc", "property": "orbital make-up of the electronic states", "method": {"name": "r²SCAN, with Löwdin's projections of the states", "program": "our DFT code", "known_error": "In our tests on 61 crystals, our DFT code and VASP agreed within 0.05 eV on a centre and 1 point on a share nine times in ten, but another choice of orbitals often changes a share by 10 to 60% of itself, and typically moves a centre by 0.1 eV, or by 0.3 for an early metal's d and 0.7 for a metal's p."}, "notes": ["Our DFT code projects the states on free atoms' orbitals, made orthogonal by Löwdin's method, and our own script averages over energy, so counts and shares are approximate.", "A shell's centre is the mean energy of the middle 80% of its filled states, over all its element's atoms, and its marks are the means around their 10% and 90% points. Its count includes its share of the bonds, so a formally empty shell has one too.", "Energies are from the Fermi level, and states are counted down to −12 eV, or −17 for Ga 4s and Ga 4p. A shell may have gaps between its marks, so its centre is a mean and needn't be a level. Weight in a distant band can pull a mark far out, and the centre too.", "Densities of states are of both spins, and are converged to about 5%, except beside narrow peaks and in dips. Those at the Fermi level are averaged over about 0.1 eV, so beside a steep edge they take in its tail.", "The rest of the states lies in shells that aren't named, such as most elements' outer s, or in no orbital, as between the atoms. Most metals' empty p shells aren't projected on, so their neighbours' counts and shares take in part of that weight.", "These states are calculated without spin–orbit coupling, which would split Pt 5d."], "caution": "The crystal's structure or ground state is in some doubt; see the notes after the results.", "structure": {"cell": {"a": 4.37, "c": 5.873}, "sites": [["Mg", "2a", 0, 0, 0], ["Pt", "2c", "1/3", "2/3", 0.25], ["Ga", "2d", "1/3", "2/3", 0.75]], "relaxed_in": "r²SCAN", "starting_structure": "a calculated one from the Alexandria database"}, "values": {"filled_shells": {"Pt 5d": {"electrons_per_atom": 9.2, "centre_eV": -3.63, "lower_mark_eV": -5.2, "upper_mark_eV": -2.1}, "Ga 4s": {"electrons_per_atom": 1.4, "centre_eV": -7.04, "lower_mark_eV": -9.4, "upper_mark_eV": -1.6}, "Ga 4p": {"electrons_per_atom": 2.7, "centre_eV": -3.72, "lower_mark_eV": -6.9, "upper_mark_eV": -0.6}}, "states_at_the_fermi_level_per_eV_per_atom": 0.29, "mean_states_per_eV_per_atom_in_ranges_from_the_fermi_level": {"−1.5 to 0 eV": 0.33, "−0.3 to 0 eV": 0.3, "0 to 0.3 eV": 0.3, "0 to 1.5 eV": 0.26}, "shares_at_the_fermi_level_percent": {"Ga 4p": 48, "Pt 5d": 23, "Ga 4s": 9, "the rest": 20}, "states_at_the_fermi_level_per_eV_per_atom_of_its_element": {"Pt 5d": 0.2, "Ga 4s": 0.079, "Ga 4p": 0.42}}, "ground_state": {"method": "r²SCAN", "program": "our DFT code", "energy_above_hull_meV_per_atom": 54, "magnetic_order": "none"}, "notes_on_the_results": {"notes": ["Within 1.5 eV of the Fermi level the density of states, per eV and atom and averaged over about 0.1 eV, is highest (0.36) at −1.05 eV. Within 1.5 eV of the Fermi level it is lowest (0.22) at the upper end of that range.", "The remaining notes are on the crystal's structure and ground state.", "The crystal lies 54 meV per atom above another structure of this formula, one built by analogy with a form of CaPtGa, in space group Pnma."]}, "run_times": {"this_property": ["Our DFT code, r²SCAN single point with density of states (6 atoms, 486 k-points, 3,179-point k-mesh for the density of states): 26 s on 4 vCPUs (Intel Xeon)."]}}